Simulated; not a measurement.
{"formula": "RbMgPuTe3", "space_group": "P2_1/m", "property": "refractive index and optical absorption", "method": {"name": "r²SCAN+rVV10 by independent particles, moved to HSE06's gap, without excitons, local fields, phonons or spin–orbit coupling", "program": "dft", "known_error": "We have no test on magnets, and in our tests on 54 other crystals with direct gaps over 1.2 eV, it missed the refractive index measured below the gap by 3% on average."}, "notes": ["Spin–orbit coupling, which is left out, splits a partly filled f shell, and may change the gap and this spectrum markedly.", "The onsets share the error of HSE06's gap. We have no test on such magnets, and in our tests on four magnetic dioxides of actinides HSE06 missed the measured gap by 0.3 eV on average.", "The remaining notes are on the crystal's structure and ground state.", "A partly filled 5f shell has several states in r²SCAN, and a calculation can end in one that is up to 0.1 eV per atom above the lowest, with another gap and another ranking of the magnetic orders.", "The ground state's band edges weren't searched for again with spin–orbit coupling, so its gap with that may be too wide. The ground state's two gaps alone don't show whether spin–orbit coupling has inverted the bands.", "r²SCAN+rVV10 can choose the wrong magnetic order, or give one to a crystal that really has none."], "caution": "Some of these results are doubtful; see the notes after them.", "values": {"refractive_index_at_long_wavelengths": 2.28, "electronic_permittivity": 5.18, "refractive_index_at_589_nm": 2.47, "refractive_index_at_589_nm_by_polarisation": {"at 36° from c": 2.26, "at 53° from a": 2.51, "along b": 2.62}, "birefringence_at_long_wavelengths": 0.207, "birefringence_at_589_nm": 0.354, "abbe_number": null, "onset_of_direct_absorption_at_1_per_μm_eV": 2.29, "onset_above_band_gap_eV": 0.45, "onset_of_direct_absorption_at_10_per_μm_eV": 3.22, "direct_absorption_at_589_nm_per_μm": 0, "efficiency_of_an_ideal_solar_cell_0.5_μm_thick_by_direct_absorption_percent": 12.9}, "structure": {"cell": {"a": 9.673, "b": 4.632, "c": 10.606, "beta": 106.94}, "sites": [["Rb", "2e", 0.2114, 0.25, 0.2415], ["Mg", "2e", 0.0871, 0.25, 0.6088], ["Pu", "2e", 0.6737, 0.25, 0.1371], ["Te", "2e", 0.1063, 0.25, 0.871], ["Te", "2e", 0.5329, 0.25, 0.834], ["Te", "2e", 0.7884, 0.25, 0.4632]], "relaxed_in": "r²SCAN+rVV10", "starting_structure": "a calculated one from the Alexandria database"}, "ground_state": {"method": "r²SCAN+rVV10", "program": "dft", "energy_above_hull_meV_per_atom": 24, "magnetic_order": "antiferromagnetic", "kind_of_order_is_decided_in_this_method": false}, "notes_on_the_results": {"notes": ["Every transition is moved up by 1.38 eV, which makes the least direct gap 1.92 eV, as in HSE06. The band gap in HSE06 is 1.83 eV, and without phonons nothing is absorbed between the two.", "The transition across r²SCAN+rVV10's least direct gap is forbidden or nearly so: its Kane energy 2|p|²/m is under 0.01 eV. The first transition at that point whose mean Kane energy is 1 eV or more lies 1.27 eV higher.", "Direct absorption that is under 1 per μm, but can still matter in a thick piece, begins at the least direct gap of 1.92 eV.", "Some polarisation reaches 1 per μm at 2.18 eV, and at 3.05 eV all of them do, a spread of 0.87 eV. The first polarisation lies along b and the last at 14° from c, 90° apart.", "Up to 9 eV, the mean ε₂, smoothed by 0.1 eV, has peaks of 0.52 at 2.4 eV, 3.6 at 3.7 eV and 8.4 at 7.0 eV.", "The mean index rises by 0.1076 from 656 to 486 nm, for an Abbe number of 13.7, which doesn't count, since the crystal absorbs at or near those wavelengths.", "Sunlight (AM1.5G) offers 18.8 mA/cm² above the band gap of 1.83 eV, of which a film 500 nm thick on a mirror, with no reflection at its front, absorbs 9.2 by direct transitions. With only the radiative loss of a perfect absorber with that gap, a film's efficiency would be 12.9%. That is as uncertain as the absorption near the edge.", "The shift exceeds the gap that it corrects, so the strength of the absorption near the edge is uncertain. Where that absorption is strong, the index is uncertain too, even at long wavelengths. In a magnet one shift for all transitions is crude, and those within an ion's own shell, which colour many such crystals, are missing. With Pu, spin–orbit coupling could lower the edge by anything from almost nothing to about 1.2 eV, and no value from this spectrum is corrected for that. If p, d or f levels of Pu and Te form a band edge, spin–orbit coupling mixes them, which can brighten a weak or forbidden transition, though not one that parity forbids, and can shrink the spread between polarisations. r²SCAN+rVV10 misplaces the f levels of Pu, so the transitions from or to them are unreliable.", "The remaining notes are on the crystal's structure and ground state.", "The ground state's moments on plutonium are the spins alone, without the orbital moments that spin–orbit coupling brings. The real moments on plutonium, and their order, may be quite different, or they may vanish.", "The magnetic order is undecided, since the lowest states are too close to rank with confidence.", "The gap depends on the order: in r²SCAN+rVV10 and on the same k-points, another state, with a net moment of 5.0 μB per formula unit, has a gap that is 0.06 eV narrower.", "In r²SCAN+rVV10, a gap as narrow as this crystal's is often half the real one, or less."]}, "run_times": {"this_property": ["HSE06 single point with band energies, 2 runs (24 atoms, 15 k-points, bands at 9 k-points, spin-polarised): 49 to 78 min each on 32 vCPUs (Intel Xeon).", "PBEsol+U single point, 2 runs (24 atoms, 4 k-points, spin-polarised): 59 s to 2.7 min each on 4 vCPUs (Intel Xeon).", "PBEsol+U search for the lowest filling of the orbitals (24 atoms, 4 k-points, spin-polarised, light settings): 8.6 min on 4 vCPUs (Intel Xeon).", "r²SCAN+rVV10 single point with independent-particle optics, 2 runs (24 atoms, 40 k-points, spin-polarised): 1.8 min (1 k-point for the optics, 90 empty bands) and 1.9 h (200 empty bands, k·p interpolation between the k-points) on 16 vCPUs.", "Together these used 100 vCPU-hours."]}}